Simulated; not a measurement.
{"formula": "BaAg4In2", "space_group": "I4/mcm", "property": "plasma frequency and Fermi velocity", "method": {"name": "r²SCAN", "program": "The DFT code and BoltzTraP2 26.3.1", "known_error": "In our tests on 28 metals, its plasma frequencies missed the measured ones by 13% in the median and were mostly too high, most of all in the magnets Fe and FeSn, at 1.7 and 2.6 times the measured."}, "notes": ["BoltzTraP2 interpolated the bands from 405 irreducible k-points. The sums over the Fermi surface are at 300 K, without spin–orbit coupling. The plasma frequency is Drude's, unscreened. All electrons are taken to have one mean free path λ, which isn't calculated. Correlations that make electrons heavier are left out."], "structure": {"cell": {"a": 8.817, "c": 8.528}, "sites": [["Ba", "4a", 0, 0, 0.25], ["Ag", "16l", 0.1429, 0.6429, 0.1644], ["In", "8h", 0.3456, 0.8456, 0]], "relaxed_in": "r²SCAN", "starting_structure": "a calculated one from the Alexandria database"}, "values": {"plasma_frequency_eV": 4.47, "rms_fermi_velocity_1e5_m_per_s": 6.09, "resistivity_times_mean_free_path_1e-16_ohm_m2": 16.2, "lowest_plasma_frequency_eV": 4.01, "highest_plasma_frequency_eV": 5.27, "resistivity_times_mean_free_path_along_best_axis_1e-16_ohm_m2": 11.4, "resistivity_times_mean_free_path_along_worst_axis_1e-16_ohm_m2": 20.5}, "ground_state": {"method": "r²SCAN", "program": "dft", "energy_above_hull_meV_per_atom": 31, "magnetic_order": "none"}, "notes_on_the_results": {"notes": ["The plasma frequency is 4.01 eV in the ab plane and 5.27 along c, with a root mean square of 4.47. On their own k-mesh, these sums have 0.49 states per eV and atom at the Fermi level.", "The resistivity times λ is 20.5 × 10⁻¹⁶ Ω m² in the ab plane and 11.4 along c, with a harmonic mean of 16.2."]}, "run_times": {"this_property": ["r²SCAN single point with band energies, 7 runs (14 atoms, 192 k-points): from 13 s (bands at 30 k-points) to 53 s (bands at 405 k-points) on 16 vCPUs (AMD EPYC), summing to 4.1 min.", "BoltzTraP2, band interpolation and Boltzmann transport, 4 runs (14 atoms, 6 bands): from 5 s (30 irreducible k-points) to 9 s (405 irreducible k-points) on 4 vCPUs (Intel Xeon), summing to 28 s.", "Together these used 67 vCPU-minutes."]}}